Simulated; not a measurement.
{"formula": "Ba3In4O9", "space_group": "R32", "property": "second-order optical susceptibility", "method": {"name": "r²SCAN perturbation theory to third order, for the electrons at low frequency with the ions held", "program": "The DFT code, with our own scripts for the figures over directions", "known_error": "In our tests on 17 crystals with gaps over 1.5 eV in r²SCAN, a main entry was typically 15% from the one measured with infrared light and at worst 3 times it, in NaNO₂, and small entries were far rougher."}, "notes": ["The response has local fields but no excitons, and keeps r²SCAN's own gap, which is about 2.3 eV on its k-mesh, though a mesh can miss the band edges.", "d is half of χ⁽²⁾, in Voigt's notation with x along a and z along c. Symmetry, and Kleinman's at low frequency, gives the entries that aren't listed, and all change sign in the inverted crystal.", "A powder's d is Kurtz and Perry's root mean square over orientations, which ignores phase matching. The largest d is a size, without its sign.", "Miller's ratio is the powder's d over the cube of the mean linear susceptibility.", "The remaining notes are on the crystal's structure and ground state.", "The gap of an oxide of Zn, Cd, In or tetravalent Sn in r²SCAN is often half the real one."], "caution": "Some of these results are doubtful; see the notes after them.", "structure": {"cell": {"a": 5.91, "c": 24.476}, "sites": [["Ba", "3a", 0, 0, 0], ["Ba", "6c", 0, 0, 0.4196], ["In", "6c", 0, 0, 0.1593], ["In", "6c", 0, 0, 0.2822], ["O", "9d", 0.4595, 0, 0], ["O", "18f", 0.0129, 0.5396, 0.4434]], "relaxed_in": "r²SCAN", "starting_structure": "a calculated one, made by putting other elements into a structure from the Materials Project or the Crystallography Open Database and relaxing it with the learned potential PET-OMat"}, "values": {"powder_d_pm_per_V": 0.29, "largest_d_with_pump_and_harmonic_polarised_alike_pm_per_V": 0.42, "light_polarised_for_that_d": "along a", "d_pm_per_V": {"d11": -0.42}, "refractive_indices_for_light_polarised": {"across c": 2.059, "along c": 2.107}, "miller_ratio_pm_per_V": 0.008}, "ground_state": {"method": "r²SCAN", "program": "dft", "energy_above_hull_meV_per_atom": 18, "magnetic_order": "none"}, "notes_on_the_results": {"notes": ["A polar vibration, at 25i cm⁻¹, is too near zero to tell whether the crystal would distort."]}, "run_times": {"this_property": ["r²SCAN DFPT Raman tensors and χ⁽²⁾ with their ground state (16 atoms, 4×4×4 k-mesh, 5×5×5 k-mesh for the density and further k-points of its own for the field's response): 3.6 min on 16 vCPUs (AMD EPYC)."]}}